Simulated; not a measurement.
{"formula": "BiMg2MnO6", "space_group": "R3", "property": "electric field gradients and quadrupole couplings", "method": {"name": "r²SCAN+U (U = 1.7 eV on Mn)", "program": "dft", "known_error": "In our tests on 74 crystals, none a known magnet or with a U, 83 quadrupole couplings lay typically 10% from the measured ones, but small ones can be far off, and in four salts with nearly degenerate d orbitals Fe's Mössbauer splittings were mostly 1.6 to 3 times too large."}, "notes": ["The gradients are for atoms at rest. Vzz is the tensor's principal value of largest size. A coupling is the size of eQVzz/h, for the isotope's tabulated quadrupole moment Q (Stone, IAEA, INDC(NDS)-0833, 2021, and for Bi arXiv:2503.19488). A site's number counts its element's sites in the structure's order. The gradients are calculated with harder PAW data than usual, which can change the gradients at elements other than Bi by about a tenth.", "Spin–orbit coupling is left out, which can move the gradients at and beside Bi. In our tests it moved some heavy elements' by next to nothing, and Bi's in Bi₂Se₃ by over half.", "The gradients are those of the magnetic state, whose order, uneven filling of the orbitals or slight distortion can give a site a gradient or an asymmetry that the structure's symmetry forbids. Where it makes a site's atoms differ, the largest is given. An NQR line leaves out the hyperfine field of that order, which would split it.", "The remaining notes are on the crystal's structure and ground state.", "In our tests on oxides, the gap in r²SCAN with a U missed measured ones by 0.5 eV on average, and was about as often too wide as too narrow.", "r²SCAN+U can choose the wrong magnetic order, or give one to a crystal that really has none."], "caution": "The crystal's structure or ground state is in some doubt; see the notes after the results.", "structure": {"cell": {"a": 5.222, "c": 14.027}, "sites": [["Bi", "3a", 0, 0, 0], ["Mg", "3a", 0, 0, 0.21], ["Mg", "3a", 0, 0, 0.7215], ["Mn", "3a", 0, 0, 0.515], ["O", "9b", -0.0018, 0.6427, 0.7835], ["O", "9b", 0.0681, 0.3748, 0.2736]], "relaxed_in": "r²SCAN+U (U = 1.7 eV on Mn)", "starting_structure": "a calculated one from the Alexandria database"}, "values": {"sites": {"Bi": {"Vzz_1e21_V_per_m2": 11.9, "asymmetry": 0.0, "Vzz_axis": "along c", "isotope": "209Bi", "quadrupole_coupling_size_MHz": 121, "highest_NQR_line_MHz": 20.2}, "Mg1": {"Vzz_1e21_V_per_m2": 1.01, "asymmetry": 0.0, "isotope": "25Mg", "quadrupole_coupling_size_MHz": 4.87, "highest_NQR_line_MHz": 1.46}, "Mg2": {"Vzz_1e21_V_per_m2": 0.33, "asymmetry": 0.0, "isotope": "25Mg", "quadrupole_coupling_size_MHz": 1.6, "highest_NQR_line_MHz": 0.48}, "Mn": {"Vzz_1e21_V_per_m2": 0.31, "asymmetry": 0.0, "isotope": "55Mn", "quadrupole_coupling_size_MHz": 2.47, "highest_NQR_line_MHz": 0.742}, "O1": {"Vzz_1e21_V_per_m2": 8.11, "asymmetry": 0.61, "isotope": "17O", "quadrupole_coupling_size_MHz": 5.02, "highest_NQR_line_MHz": 1.42}, "O2": {"Vzz_1e21_V_per_m2": 8.2, "asymmetry": 0.61, "isotope": "17O", "quadrupole_coupling_size_MHz": 5.07, "highest_NQR_line_MHz": 1.43}}}, "ground_state": {"method": "r²SCAN+U", "program": "dft", "energy_above_hull_meV_per_atom": 110, "magnetic_order": "ferromagnetic"}, "notes_on_the_results": {"notes": ["By Löwdin's projections, Bi's p orbital along the axis of Vzz holds 0.57 electrons, and the two across it 0.56 each on average. These counts move charge from anions to cations, so they compare only between sites with like neighbours, and to about 0.03 electron. In our tests an imbalance of under 0.2 electron followed the gradient poorly.", "The remaining notes are on the crystal's structure and ground state.", "The electrons with a U may settle in several states, and this is the lowest that a search found in this cell."]}, "run_times": {"this_property": ["r²SCAN+U single point with electric field gradients, 2 runs (10 atoms, spin-polarised, 800 eV cutoff): 90 s (12×12×12 k-mesh) and 4.0 min (3,584 k-points) on 16 vCPUs (AMD EPYC).", "r²SCAN+U single point (10 atoms, 1,024 k-points, spin-polarised): 48 s on 16 vCPUs (AMD EPYC).", "Together these used 1.7 vCPU-hours."]}}